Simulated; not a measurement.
{"series": "Ions by the loss of O from ClOₙF, in the gas", "what_changes": "the number of O ligands, n", "about": "These values are gathered from the members' own records, and the series may have further members that aren't given here. A pair of members is compared in the methods that have both. The methods disagree on it if two put it in opposite orders, each by more than any stated margin, and it's otherwise too close to tell if one is within that margin. Signs are counted likewise. A percentage is null where the mean size is within the margin. Agreement between methods doesn't show that they're right.", "quantities": [{"quantity": "the threshold at 0 K of dissociative attachment, with the electron on what is lost, in eV", "methods_and_checks": ["A threshold is the least energy that an electron has to bring for the parts at rest, with no barrier or resonance calculated, and a negative one means that the step gives out energy. Single points in PySCF, in a triple-zeta basis with diffuse functions (quadruple zeta for CCSD(T)), on ωB97X-D3(BJ) structures, with a shared spin–orbit shift and, unless the value is vertical, zero-point energy. A member may never have been made. Each ion has the lowest form that any start reached. Other isomers weren't searched for, and may lie lower. Thresholds of attachment aren't checked against measurements."], "members": [{"member": "e⁻ + ClOF → ClF + O⁻", "ωB97M-V": 0.2, "PBE0-D3(BJ)": 0.42, "r²SCAN-D4": 0.55, "B2GP-PLYP-D3(BJ)": 0.24, "CCSD(T)": 0.22}, {"member": "e⁻ + ClO2F → ClOF + O⁻", "ωB97M-V": 1.55, "PBE0-D3(BJ)": 1.76, "r²SCAN-D4": 1.88, "B2GP-PLYP-D3(BJ)": 1.58, "CCSD(T)": 1.6}, {"member": "e⁻ + ClO3F → ClO2F + O⁻", "ωB97M-V": 0.66, "PBE0-D3(BJ)": 0.87, "r²SCAN-D4": 0.84, "B2GP-PLYP-D3(BJ)": 0.61, "CCSD(T)": 0.72}], "agreement": {"margin": 0.05, "all methods": {"on_each_member's_sign": {"agree": 3, "disagree": 0}, "on_each_pair's_order": {"agree": 3, "disagree": 0}}, "PBE0-D3(BJ) against ωB97M-V": {"on_each_member's_sign": {"agree": 3, "disagree": 0}, "on_each_pair's_order": {"agree": 3, "disagree": 0}, "mean_difference": 0.213, "mean_absolute_difference_as_percent_of_the_mean_size": 26.6, "mean_absolute_difference_in_changes_between_members_as_percent_of_their_mean_size": 0.7}, "r²SCAN-D4 against ωB97M-V": {"on_each_member's_sign": {"agree": 3, "disagree": 0}, "on_each_pair's_order": {"agree": 3, "disagree": 0}, "mean_difference": 0.287, "mean_absolute_difference_as_percent_of_the_mean_size": 35.7, "mean_absolute_difference_in_changes_between_members_as_percent_of_their_mean_size": 12.6}, "B2GP-PLYP-D3(BJ) against ωB97M-V": {"on_each_member's_sign": {"agree": 3, "disagree": 0}, "on_each_pair's_order": {"agree": 3, "disagree": 0}, "mean_difference": 0.00667, "mean_absolute_difference_as_percent_of_the_mean_size": 5.0, "mean_absolute_difference_in_changes_between_members_as_percent_of_their_mean_size": 6.7}, "CCSD(T) against ωB97M-V": {"on_each_member's_sign": {"agree": 3, "disagree": 0}, "on_each_pair's_order": {"agree": 3, "disagree": 0}, "mean_difference": 0.0433, "mean_absolute_difference_as_percent_of_the_mean_size": 5.4, "mean_absolute_difference_in_changes_between_members_as_percent_of_their_mean_size": 3.0}}}, {"quantity": "the threshold at 0 K of dissociative ionisation, in eV", "methods_and_checks": ["A threshold is the least energy that an electron has to bring for the parts at rest, with no barrier or resonance calculated, and a negative one means that the step gives out energy. Single points in PySCF, in a triple-zeta basis with diffuse functions (quadruple zeta for CCSD(T)), on ωB97X-D3(BJ) structures, with a shared spin–orbit shift and, unless the value is vertical, zero-point energy. A member may never have been made. Each ion has the lowest form that any start reached. Other isomers weren't searched for, and may lie lower. The check that follows covers only the members that are marked as within it. On 16 measured thresholds of dissociative ionisation (of halomethanes, three hydrides and three carbonyls), ωB97M-V is off by a mean of 0.25 eV (2.1%), which passes the limit of 3% that was set beforehand, as do its trends."], "members": [{"member": "e⁻ + ClOF → ClF⁺ + O + 2 e⁻", "ωB97M-V": 14.18, "PBE0-D3(BJ)": 14.23, "r²SCAN-D4": 14.44, "B2GP-PLYP-D3(BJ)": 14.13, "CCSD(T)": 14.2}, {"member": "e⁻ + ClO2F → ClOF⁺ + O + 2 e⁻", "ωB97M-V": 13.66, "PBE0-D3(BJ)": 13.7, "r²SCAN-D4": 13.86, "B2GP-PLYP-D3(BJ)": 13.76, "CCSD(T)": 13.73}, {"member": "e⁻ + ClO3F → ClO2F⁺ (as loosely held pieces) + O + 2 e⁻", "note": "ClO2F⁺ has 1 stretched or broken Cl–F bond (2.75 Å). Without the long bond, its pieces are ClO2 (Hirshfeld charge +0.94) and F (Hirshfeld charge +0.06). So this value isn't comparable with an intact ion's.", "ωB97M-V": 14.66, "PBE0-D3(BJ)": 14.83, "r²SCAN-D4": 14.96, "B2GP-PLYP-D3(BJ)": 14.3, "CCSD(T)": 14.45}], "agreement": {"margin": 0.05, "all methods": {"on_each_member's_sign": {"agree": 3, "disagree": 0}, "on_each_pair's_order": {"agree": 3, "disagree": 0}}, "PBE0-D3(BJ) against ωB97M-V": {"on_each_member's_sign": {"agree": 3, "disagree": 0}, "on_each_pair's_order": {"agree": 3, "disagree": 0}, "mean_difference": 0.0867, "mean_absolute_difference_as_percent_of_the_mean_size": 0.6, "mean_absolute_difference_in_changes_between_members_as_percent_of_their_mean_size": 13.0}, "r²SCAN-D4 against ωB97M-V": {"on_each_member's_sign": {"agree": 3, "disagree": 0}, "on_each_pair's_order": {"agree": 3, "disagree": 0}, "mean_difference": 0.253, "mean_absolute_difference_as_percent_of_the_mean_size": 1.8, "mean_absolute_difference_in_changes_between_members_as_percent_of_their_mean_size": 10.0}, "B2GP-PLYP-D3(BJ) against ωB97M-V": {"on_each_member's_sign": {"agree": 3, "disagree": 0}, "on_each_pair's_order": {"agree": 3, "disagree": 0}, "mean_difference": -0.103, "mean_absolute_difference_as_percent_of_the_mean_size": 1.2, "mean_absolute_difference_in_changes_between_members_as_percent_of_their_mean_size": 46.0}, "CCSD(T) against ωB97M-V": {"on_each_member's_sign": {"agree": 3, "disagree": 0}, "on_each_pair's_order": {"agree": 3, "disagree": 0}, "mean_difference": -0.04, "mean_absolute_difference_as_percent_of_the_mean_size": 0.7, "mean_absolute_difference_in_changes_between_members_as_percent_of_their_mean_size": 28.0}}}, {"quantity": "the threshold at 0 K of dissociative attachment, with the electron on what remains, in eV", "methods_and_checks": ["A threshold is the least energy that an electron has to bring for the parts at rest, with no barrier or resonance calculated, and a negative one means that the step gives out energy. Single points in PySCF, in a triple-zeta basis with diffuse functions (quadruple zeta for CCSD(T)), on ωB97X-D3(BJ) structures, with a shared spin–orbit shift and, unless the value is vertical, zero-point energy. A member may never have been made. Each ion has the lowest form that any start reached. Other isomers weren't searched for, and may lie lower. Thresholds of attachment aren't checked against measurements."], "members": [{"member": "e⁻ + ClOF → ClF⁻ + O", "ωB97M-V": -0.69, "PBE0-D3(BJ)": -0.7, "r²SCAN-D4": -0.63, "B2GP-PLYP-D3(BJ)": -0.8, "CCSD(T)": -0.62}, {"member": "e⁻ + ClO2F → ClOF⁻ + O", "ωB97M-V": 0.04, "PBE0-D3(BJ)": 0.12, "r²SCAN-D4": 0.3, "B2GP-PLYP-D3(BJ)": -0.04, "CCSD(T)": 0.03}, {"member": "e⁻ + ClO3F → ClO2F⁻ (much stretched) + O", "note": "ClO2F⁻ has 1 stretched or broken Cl–F bond (2.32 Å). Without the long bond, its pieces are ClO2 (Hirshfeld charge -0.31) and F (Hirshfeld charge -0.69).", "ωB97M-V": -0.18, "PBE0-D3(BJ)": -0.1, "r²SCAN-D4": -0.05, "B2GP-PLYP-D3(BJ)": -0.43, "CCSD(T)": -0.15}], "agreement": {"margin": 0.05, "all methods": {"on_each_member's_sign": {"agree": 1, "disagree": 0, "too_close_to_tell": 2}, "on_each_pair's_order": {"agree": 3, "disagree": 0}}, "PBE0-D3(BJ) against ωB97M-V": {"on_each_member's_sign": {"agree": 2, "disagree": 0, "too_close_to_tell": 1}, "on_each_pair's_order": {"agree": 3, "disagree": 0}, "mean_difference": 0.05, "mean_absolute_difference_as_percent_of_the_mean_size": 18.7, "mean_absolute_difference_in_changes_between_members_as_percent_of_their_mean_size": 12.3}, "r²SCAN-D4 against ωB97M-V": {"on_each_member's_sign": {"agree": 1, "disagree": 0, "too_close_to_tell": 2}, "on_each_pair's_order": {"agree": 3, "disagree": 0}, "mean_difference": 0.15, "mean_absolute_difference_as_percent_of_the_mean_size": 49.5, "mean_absolute_difference_in_changes_between_members_as_percent_of_their_mean_size": 27.4}, "B2GP-PLYP-D3(BJ) against ωB97M-V": {"on_each_member's_sign": {"agree": 2, "disagree": 0, "too_close_to_tell": 1}, "on_each_pair's_order": {"agree": 3, "disagree": 0}, "mean_difference": -0.147, "mean_absolute_difference_as_percent_of_the_mean_size": 48.4, "mean_absolute_difference_in_changes_between_members_as_percent_of_their_mean_size": 23.3}, "CCSD(T) against ωB97M-V": {"on_each_member's_sign": {"agree": 2, "disagree": 0, "too_close_to_tell": 1}, "on_each_pair's_order": {"agree": 3, "disagree": 0}, "mean_difference": 0.03, "mean_absolute_difference_as_percent_of_the_mean_size": 12.1, "mean_absolute_difference_in_changes_between_members_as_percent_of_their_mean_size": 11.0}}}]}